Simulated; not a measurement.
{"formula": "Li2La2Ti3O10", "space_group": "I4/mmm", "property": "Seebeck coefficient against doping and temperature", "of": {"carriers": "electrons"}, "method": {"name": "Boltzmann equation at a constant relaxation time, on HSE06's bands with spin–orbit coupling, as our own script fitted them to its levels and r²SCAN's", "program": "The DFT code and BoltzTraP2 26.3.1", "known_error": "In our only tests with gaps over 1 eV in r²SCAN, on three oxides and TiCoSb, whose gaps reach 2.2 eV, it fell short of all 14 measured coefficients, typically by a third. Our checks add no k-points between the lines that a note describes, so a value can occasionally be off by several times what they show, above all where many bands cross near an edge, as in a supercell."}, "notes": ["Each mass is that of one parabolic band with as many electrons and the same conductivity or Seebeck coefficient.", "While one sign of carrier conducts, the coefficient depends on how the relaxation time changes with energy, and not on its length. The second set of values has scattering in proportion to the density of states, which in doped crystals missed measurements by more, nearly always falling short, and sometimes had the wrong sign.", "Doping only moves the Fermi level in the static crystal's bands, which is crude at 10²¹ per cm³. Phonon drag and polarons are left out, and whether the crystal can be so doped or so heated isn't calculated.", "The remaining notes are on the crystal's structure and ground state.", "The gap in r²SCAN is typically 20 to 30% too narrow, by our tests."], "caution": "Some of these results are doubtful; see the notes after them.", "values": {"net_doping_per_cm3": [1e+18, 1e+19, 1e+20, 1e+21], "seebeck_coefficient_microvolt_per_K": {"300 K": [-472, -274, -85, -33], "600 K": [-532, -334, -139, -55], "900 K": [-572, -374, -180, -73]}, "seebeck_coefficient_with_scattering_by_density_of_states_microvolt_per_K": {"300 K": [-470, -271, -80, 0], "600 K": [-525, -326, -129, 10], "900 K": [-555, -356, -157, 2]}, "seebeck_coefficient_by_axis_microvolt_per_K": {"a": {"300 K": [-472, -274, -85, -33], "600 K": [-532, -334, -139, -55], "900 K": [-572, -374, -180, -73]}, "c": {"300 K": [null, null, null, null], "600 K": [null, null, null, null], "900 K": [null, null, null, null]}}, "conductivity_over_relaxation_time_1e18_per_ohm_m_s": {"300 K": [0.046, 0.46, 4.4, 34], "600 K": [0.044, 0.44, 4.3, 34], "900 K": [0.042, 0.42, 4.1, 33]}, "conductivity_over_relaxation_time_by_axis_1e18_per_ohm_m_s": {"a": {"300 K": [0.069, 0.69, 6.7, 51], "600 K": [0.066, 0.66, 6.4, 51], "900 K": [0.064, 0.63, 6.2, 49]}, "c": {"300 K": [null, null, null, null], "600 K": [null, null, null, null], "900 K": [null, null, null, null]}}, "fermi_level_above_the_conduction_band_bottom_eV": {"300 K": [-0.09, -0.03, 0.08, 0.5], "600 K": [-0.22, -0.1, 0.06, 0.49], "900 K": [-0.36, -0.18, 0.03, 0.47]}, "conductivity_mass_in_electron_masses": {"300 K": [0.62, 0.62, 0.64, 0.82], "600 K": [0.64, 0.64, 0.66, 0.84], "900 K": [0.66, 0.67, 0.69, 0.86]}, "seebeck_mass_in_electron_masses": {"300 K": [0.85, 0.83, 0.64, 1.1], "600 K": [0.67, 0.67, 0.59, 0.94], "900 K": [0.61, 0.61, 0.58, 0.84]}, "highest_power_factor_over_relaxation_time_1e10_W_per_m_K2_s": {"300 K": 4.4, "600 K": 10, "900 K": 18}, "doping_at_that_power_factor_per_cm3": {"300 K": 3e+19, "600 K": 1e+21, "900 K": 1e+21}, "seebeck_coefficient_at_that_power_factor_microvolt_per_K": {"300 K": -169, "600 K": -55, "900 K": -73}, "with_a_coefficient_of_at_least_100_microvolt_per_K": {"highest_power_factor_over_relaxation_time_1e10_W_per_m_K2_s": {"600 K": 8.5, "900 K": 13}, "doping_at_that_power_factor_per_cm3": {"600 K": 7e+19, "900 K": 1e+20}, "seebeck_coefficient_at_that_power_factor_microvolt_per_K": {"600 K": -170, "900 K": -158}}, "gap_of_these_bands_eV": 3.64}, "structure": {"cell": {"a": 3.851, "c": 26.351}, "sites": [["Li", "4d", 0, 0.5, 0.25], ["La", "4e", 0, 0, 0.4183], ["Ti", "2a", 0, 0, 0], ["Ti", "4e", 0, 0, 0.1591], ["O", "4c", 0, 0.5, 0], ["O", "4e", 0, 0, 0.0731], ["O", "4e", 0, 0, 0.2261], ["O", "8g", 0, 0.5, 0.144]], "relaxed_in": "r²SCAN", "starting_structure": "a calculated one from the Materials Project"}, "ground_state": {"method": "r²SCAN", "program": "dft", "energy_above_hull_meV_per_atom": 15, "magnetic_order": "none"}, "notes_on_the_results": {"notes": ["The bands are r²SCAN's, corrected by a fit to HSE06's own levels at 48 k-points. Near the edges the fit misses a point that is left out of it by about 8 meV, on average.", "The bands have a gap of 3.64 eV, against a gap of 2.57 eV in r²SCAN with spin–orbit coupling. HSE06 places f bands only roughly, so these results would be unreliable if the narrow f bands of La lay near a band edge, which this calculation doesn't tell.", "The sums count the calculated bands' states within 1.2 eV of the band edges, with BoltzTraP2's limit on the Fermi function's argument (fd._FD_XMAX) set to 60. For the second set, our script finds the mean squared velocity at each energy in bins of 0.005 meV, on up to eight randomly shifted k-meshes.", "BoltzTraP2 interpolated the bands from 438 k-points that symmetry leaves distinct, and misses further points near the edges by about 1 meV. The crystal's lattice planes lie up to 13.2 Å apart, so each k-point near a band edge was put on a line of 16 across the zone, at right angles to those planes. As a check, the sums were repeated with lines of half as many, and with a Fourier series that is smoother from one line to the next, each time with other random shifts. That changes the given tables of Seebeck coefficients and conductivities by 5% or less, with a coefficient's size taken as at least 86 μV/K and at most 500. Any that it changes by over 5%, or doesn't give, is null, as is an axis's coefficient wherever its conductivity is. So is any mass or power factor that rests on one, or itself changes by over 10%, or whose best doping isn't settled. The values along an axis are null wherever it conducts under 2% as well as the best, since the fit's errors of a few meV can exceed the bands' own dispersion along it.", "The values without an axis are for grains of all orientations side by side. It can conduct under 5% as well along c as it does at best, so the coefficient there is of little use.", "The highest power factor is sought among the dopings of 10¹⁷ to 10²¹ per cm³ that give the coefficient the carriers' own sign, and leave the Fermi level within 0.5 eV of the gap. At 600 and 900 K it is still rising at one of those limits. At 600 and 900 K its coefficient is under 100 μV/K in size, so the carriers' own conduction of heat would leave a poor thermoelectric."]}, "run_times": {"this_property": ["r²SCAN+SOC single point with band energies, 6 runs (17 atoms, 49 k-points): from 6 s (bands at 4 k-points) to 51 s (bands at 107 k-points) on 16 vCPUs, summing to 99 s.", "Gaussian-process model of a hybrid's correction to the bands, 4 runs: 1 to 2 s each on 4 vCPUs (AMD EPYC), summing to 7 s.", "HSE06+SOC single point with band energies, 3 runs (17 atoms, 25 k-points, light settings): from 82 s to 2.6 min (both of those: bands at 12 k-points) on 16 vCPUs (Intel Xeon), summing to 5.7 min.", "r²SCAN+SOC single point with band energies, 3 runs (17 atoms, 49 k-points): from 94 s (bands at 104 k-points) to 3.3 min (bands at 105 k-points) on 16 vCPUs (Intel Xeon), summing to 7.3 min.", "BoltzTraP2, band interpolation and Boltzmann transport, 3 runs (17 atoms, 14 bands): from 35 s (241 irreducible k-points) to 48 s (438 irreducible k-points) on 4 vCPUs (Intel Xeon), summing to 2.0 min.", "Together these used 4.1 vCPU-hours."]}}